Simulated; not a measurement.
{"formula": "RbCoH4", "space_group": "C2/m", "property": "orbital make-up of the electronic states", "method": {"name": "r²SCAN, with Löwdin's projections of the states", "program": "our DFT code", "known_error": "In our tests on 61 crystals, our DFT code and VASP agreed within 0.05 eV on a centre and 1 point on a share nine times in ten, but another choice of orbitals often changes a share by 10 to 60% of itself, and typically moves a centre by 0.1 eV, or by 0.3 for an early metal's d and 0.7 for a metal's p."}, "notes": ["Our DFT code projects the states on free atoms' orbitals, made orthogonal by Löwdin's method, and our own script averages over energy, so counts and shares are approximate.", "A shell's centre is the mean energy of the middle 80% of its filled states, over all its element's atoms, and its marks are the means around their 10% and 90% points. Its count includes its share of the bonds, so a formally empty shell has one too.", "Energies are from the valence-band top, and states are counted down to −12 eV, or −17 for Rb 4p. A shell may have gaps between its marks, so its centre is a mean and needn't be a level. Weight in a distant band can pull a mark far out, and the centre too.", "The shares of the highest filled and the lowest empty state are means over any states that are degenerate with them. Those within 0.3 eV can differ, since a flatter band nearby can outweigh that state.", "The rest of the states lies in shells that aren't named, such as most elements' outer s, or in no orbital, as between the atoms. Most metals' empty p shells aren't projected on, so their neighbours' counts and shares take in part of that weight.", "These states are calculated without spin–orbit coupling, which would split Rb 4p.", "The remaining notes are on the crystal's structure and ground state.", "r²SCAN puts the magnetic metals Cr, Fe and Co too low in energy beside many of their compounds, so this crystal's energy above the hull may be too high."], "structure": {"cell": {"a": 11.977, "b": 5.907, "c": 4.418, "beta": 109.87}, "sites": [["Rb", "4i", 0.1742, 0, 0.1049], ["Co", "4i", 0.4583, 0, 0.7114], ["H", "4g", 0, 0.311, 0], ["H", "4i", 0.3404, 0, 0.7469], ["H", "8j", 0.0873, 0.3339, 0.5597]], "relaxed_in": "r²SCAN", "starting_structure": "a calculated one from the Alexandria database"}, "values": {"filled_shells": {"Rb 4p": {"electrons_per_atom": 6.0, "centre_eV": -11.97, "lower_mark_eV": -12.2, "upper_mark_eV": -11.7}, "Co 3d": {"electrons_per_atom": 7.9, "centre_eV": -1.92, "lower_mark_eV": -4.5, "upper_mark_eV": -0.5}, "H 1s": {"electrons_per_atom": 1.3, "centre_eV": -4.32, "lower_mark_eV": -6.9, "upper_mark_eV": -2.6}}, "shares_within_0.3_eV_of_the_valence_band_top_percent": {"Co 3d": 79, "H 1s": 19, "the rest": 2}, "shares_within_0.3_eV_of_the_conduction_band_bottom_percent": {"Co 3d": 69, "H 1s": 22, "the rest": 9}, "shares_of_the_highest_filled_state_percent": {"Co 3d": 72, "H 1s": 26, "the rest": 2}, "shares_of_the_lowest_empty_state_percent": {"Co 3d": 73, "H 1s": 17, "the rest": 10}}, "ground_state": {"method": "r²SCAN", "program": "our DFT code", "energy_above_hull_meV_per_atom": 94, "magnetic_order": "none"}, "notes_on_the_results": {"notes": ["The highest energy at which Rb 4p holds most of the states is −11.65 eV, and the next band begins 3.10 eV above that.", "The remaining notes are on the crystal's structure and ground state.", "At its size, the gap in r²SCAN is typically 20 to 40% too narrow, by our tests, and can be under half the real one."]}, "run_times": {"this_property": ["Our DFT code, r²SCAN single point with density of states (12 atoms, 252 k-points, 1,573-point k-mesh for the density of states): 26 s on 16 vCPUs (Intel Xeon)."]}}